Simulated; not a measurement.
{"formula": "Ba2HfVO6", "space_group": "I4/mmm", "property": "effective masses", "method": {"name": "r²SCAN+U without spin–orbit coupling or phonons, as the bare bands' conductivity masses, averaged over each edge's carriers at 300 K", "program": "The DFT code and BoltzTraP2 26.3.1"}, "notes": ["A carrier's mass is the harmonic mean over directions.", "The distance to the next band is the least at one k-point, among the states within 0.1 eV of the edge.", "The masses are averaged over magnetic domains.", "The moments are held in their order, which a real crystal may have lost at 300 K. Another order, even of nearly the same energy, can halve or double a heavy mass.", "These masses can depend strongly on the U, and with the same U two codes differed by a quarter in one of our tests. Real carriers in such a crystal may hop as small polarons, which are left out.", "The remaining notes are on the crystal's structure and ground state.", "r²SCAN+U can choose the wrong magnetic order, or give one to a crystal that really has none.", "A U can give moments to a compound with one d electron that really has none, as it does the metal SrVO₃, and VO₂, whose ions really pair."], "caution": "Some of these results are doubtful; see the notes after them.", "structure": {"cell": {"a": 5.791, "c": 7.991}, "sites": [["Ba", "4d", 0, 0.5, 0.25], ["Hf", "2a", 0, 0, 0], ["V", "2b", 0, 0, 0.5], ["O", "4e", 0, 0, 0.2649], ["O", "8h", 0.2538, 0.2538, 0]], "relaxed_in": "r²SCAN+U (U = 1 eV on V)", "starting_structure": "a calculated one from the Alexandria database"}, "values": {"electron_mass_mₑ": 0.99, "electron_masses_by_direction_mₑ": {"in the ab plane": 1.4, "along c": 0.65}, "electron_density_of_states_mass_mₑ": 2.1, "effective_density_of_conduction_states_at_300_K_per_cm3": 7.7e+19, "distance_to_the_next_conduction_band_of_its_spin_eV": 0.13, "hole_mass_mₑ": 5.0, "hole_masses_by_direction_mₑ": {"in the ab plane": 3.7, "along c": 18}, "hole_density_of_states_mass_mₑ": 5.1, "effective_density_of_valence_states_at_300_K_per_cm3": 2.9e+20, "distance_to_the_next_valence_band_of_its_spin_eV": 1.08}, "ground_state": {"method": "r²SCAN+U", "program": "dft", "energy_above_hull_meV_per_atom": 45, "magnetic_order": "antiferromagnetic"}, "notes_on_the_results": {"notes": ["The gap of these bands, 0.83 eV, is well under HSE06's, 2.30, but HSE06 can overstate the gaps of such compounds, so either may be the nearer.", "The magnetic cell is twice as large as the crystal's primitive cell. That folds the bands, so the next band can be the same one, brought from another wavevector.", "The remaining notes are on the crystal's structure and ground state.", "The lowest calculated mixture of competing phases rests on the fitted energy of V, with which that metal's compounds are usually off by 0.1 eV for each of its atoms, and seldom by over 0.3. Alloys and other metal-rich compounds of V are left out in r²SCAN+U, and one of them might lower the mixture."], "on_the_method": {"known_error": "We have no test on magnets or on bands as narrow as its holes', whose masses depend strongly on the functional and the U, and whose real carriers often hop as small polarons."}}, "run_times": {"this_property": ["r²SCAN+U single point with band energies, 5 runs (20 atoms, 192 k-points, spin-polarised): from 34 s (bands at 42 k-points) to 85 s (bands at 320 k-points) on 16 vCPUs (AMD EPYC), summing to 5.2 min.", "BoltzTraP2, band interpolation and Boltzmann transport (20 atoms, 6 bands, 504 irreducible k-points): 5 s on 4 vCPUs (Intel Xeon).", "Together these used 84 vCPU-minutes."]}}